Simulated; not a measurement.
{"formula": "Ca15NiIr4O24", "space_group": "C2", "property": "magnetic ground state among collinear orders", "method": {"name": "r²SCAN+U (U = 2.4 eV on Ni)", "program": "The DFT code, and the DFT code for spin–orbit coupling, in r²SCAN's locally collinear form", "known_error": "On oxides and halides with a U in our tests, it told rightly whether a magnet has a net moment or is an antiferromagnet in 158 of 184, missed measured ordered moments by 0.3 μB on average, and gave an order to 10 of 11 that really have none. Its competing phases and elements may have used any of our builds. Put on one zero, their energies agreed within 0.13 meV per atom in nine of ten, but about one magnetic run in fifty ended in another state."}, "notes": ["The moments are spins alone, and a site's is that within a sphere whose radius is about 0.4 of its atom's shortest bond. That holds only a third to three quarters of a 4d or 5d ion's spin.", "A label such as Ir1 counts that element's sites, in the structure's order.", "The values with spin–orbit coupling rest on a further run, with no atom moved and the spins started along c. All the others leave it out.", "The ground state's two gaps alone don't show whether spin–orbit coupling has inverted the bands.", "The magnetic orders were compared without spin–orbit coupling, which is strong on Ir, and can change which is lowest."], "caution": "Some of these results are doubtful; see the notes after them.", "structure": {"cell": {"a": 9.133, "b": 9.336, "c": 12.966, "beta": 91.13}, "sites": [["Ca", "2a", 0, 0, 0], ["Ca", "2a", 0, 0.3634, 0], ["Ca", "2b", 0, 0.3566, 0.5], ["Ca", "4c", 0.0026, 0.4993, 0.25], ["Ca", "4c", 0.0015, 0.1371, 0.255], ["Ca", "4c", 0.1766, 0.8239, 0.3227], ["Ca", "4c", 0.1801, 0.6824, 0.0703], ["Ca", "4c", 0.1821, 0.6831, 0.567], ["Ca", "4c", 0.1815, 0.8175, 0.8189], ["Ni", "2b", 0, 1.0046, 0.5], ["Ir", "4c", 0.2485, 0.0011, 0.6232], ["Ir", "4c", 0.2501, 0.5006, 0.874], ["O", "4c", 0.0606, 0.8944, 0.638], ["O", "4c", 0.0623, 0.8892, 0.1568], ["O", "4c", 0.0665, 0.6134, 0.4018], ["O", "4c", 0.064, 0.6129, 0.9026], ["O", "4c", 0.1216, 0.1695, 0.5812], ["O", "4c", 0.1316, 0.3249, 0.8364], ["O", "4c", 0.1311, 0.1761, 0.0879], ["O", "4c", 0.1313, 0.3238, 0.3382], ["O", "4c", 0.2331, 0.9428, 0.4756], ["O", "4c", 0.24, 0.5659, 0.7271], ["O", "4c", 0.2418, 0.9355, 0.9781], ["O", "4c", 0.2459, 0.5611, 0.2276]], "relaxed_in": "r²SCAN+U (U = 2.4 eV on Ni)", "starting_structure": "a calculated one from the Materials Project"}, "values": {"magnetic_order": "ferrimagnetic", "kind_of_order_is_decided_in_this_method": false, "net_moment_μB_per_formula_unit": 2.0, "magnetisation_T": 0.042, "site_moments_μB": {"Ni": -1.66, "Ir1": 0.44, "Ir2": 0.45, "O3": 0.07, "O6": 0.06, "O7": 0.06, "O8": 0.03, "O10": 0.08, "O11": 0.08, "O12": 0.08}, "spin_polarisation_at_fermi_level_percent": -100, "whole_band_gap_of_the_insulating_spin_eV": 2.08, "with_spin_orbit": {"sizes_of_spin_moments_μB": {"Ni": 1.68, "Ir": {"from": 0.07, "to": 0.08}}, "net_spin_moment_μB_per_formula_unit": 1.51}, "without_it_on_the_same_k_points": {"sizes_of_spin_moments_μB": {"Ni": 1.67, "Ir": 0.45}, "net_spin_moment_μB_per_formula_unit": 2.0}, "list_of_orders": [{"order": "the ground state's order (spins opposed in all of the Ir1–Ni pairs at 2.75 Å, all of the Ir2–Ni pairs at 5.40 Å and none of the Ir2–Ir2 pairs at 5.56 Å)", "energy_meV_per_magnetic_atom": -12.0}, {"order": "spins opposed in all of the Ir1–Ni pairs at 2.75 Å, all of the Ir2–Ni pairs at 5.40 Å and all of the Ir2–Ir2 pairs at 5.56 Å", "energy_meV_per_magnetic_atom": -10.2}, {"order": "spins opposed in all of the Ir1–Ni pairs at 2.75 Å, none of the Ir2–Ni pairs at 5.40 Å and none of the Ir2–Ir2 pairs at 5.56 Å", "energy_meV_per_magnetic_atom": -6.8}, {"order": "parallel spins", "energy_meV_per_magnetic_atom": 0}]}, "ground_state": {"method": "r²SCAN+U", "program": "The DFT code, and the DFT code for spin–orbit coupling, in r²SCAN's locally collinear form", "energy_above_hull_meV_per_atom": 42}, "notes_on_the_results": {"notes": ["By their coarse meshes of k-points, the list's energies can be several meV off.", "The polarisation is averaged over about 0.1 eV, and is negative since it favours the minority spin.", "The magnetic order is undecided, since the lowest states are too close to rank with confidence. One of them has opposed spins and no net moment, and the values are for another. Spins are opposed in all of the Ir1–Ni pairs at 2.75 Å.", "This is the lowest state found from 21 collinear starts. The list's distances and energies, per Ni or Ir atom, are from rougher runs with fewer k-points, on the structure relaxed from parallel spins. With the two compared states relaxed and with the full k-points, this state lies 12.9 meV per Ni or Ir atom below parallel spins. The list leaves out further states, from −6.7 up.", "The electrons with a U may settle in several states, and this is the lowest that a search found in this cell.", "It is a half-metal, with its gap in the majority spin.", "The crystal comes out as a metal with its U, which suits insulators: a U favours moments, and an order of charges or orbitals that would open a gap can be missed.", "That build's U acts on slightly different orbitals, and its runs started from the ground state's moments, but not from its filling of the orbitals. The run with the coupling has a gap of 0.28 eV, and the ground state has none without it, where one under 0.05 eV counts as none. With the coupling, single spins ended up to 48° from their starting order and axis, so its changes include that. The spins' common axis was held where it started, and another may be lower in energy. Of the run without the coupling, the DFT code warned, as it usually does for a metal with a U, that a state with another order of spins, orbitals or charges may be lower and have a gap.", "With spin–orbit coupling, Ir's spin density can point many ways within each atom, and r²SCAN has no unique form for that. The run with it takes the locally collinear form, which follows the spin's direction at each point. The gap and Ir's spin can depend strongly on that choice, and on the code. The projected form, which is the DFT code's default and takes only the spin along one axis, tends to give narrower gaps, and the multicollinear form wider ones. None is known to be the most accurate.", "The integral of the spin density's size, whatever its direction, is 5.97 μB per formula unit with the coupling and 6.02 without it."]}}